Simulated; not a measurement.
{"material": "amorphous Al₀.₈Mg₀.₂O₁.₄ on Ge", "family": "amorphous insulators on silicon, germanium and other cubic channels", "design": {"channel": "Ge", "host": "Al", "guest": "Mg", "share": 0.2, "nitrogen": 0}, "what": "one cell of amorphous Al₀.₈Mg₀.₂O₁.₄", "formula": "Al40Mg10O70", "method": "Quenched from the melt with the learned potential PET-MAD, which also gave the vibrations, and relaxed with its cell in r²SCAN (our DFT code). The gap with vibrations is from one snapshot, so its difference from the gap at rest is noisy. A gap is at Γ. It passes over one filled level for every 20 anions, and up to as many empty ones that are spread over fewer than ten atoms. Our DFT code is version 0.2.0, and VASP is version 6.6.1, in our patched build r10. PET-MAD gives forces in two ways, as the gradient of its energy and by a quicker direct prediction, which needn't agree with it. This cell was quenched with the gradient, and the glasses in the method's own check against measurements with the direct forces. The optical permittivity is from r²SCAN in VASP.", "check_against_measurements": {"summary": "This method failed its check, against internal photoemission from one group on 12 channels and photoemission from seven groups on silicon. Between channels, a change in the insulator's conduction edge over the channel's valence edge was 0.68 eV off (root mean square), where 0.5 was allowed and predicting no change gives 0.70. A change of insulator was 0.69 eV off for electrons, against 0.64, and 0.87 for holes, against 0.92. Without silica, both were about twice as far off as predicting no change. Against internal photoemission, the conduction edges of insulators other than silica lay 0.5 eV too low on silicon, on average, and 0.5 eV too high on germanium. Barriers for holes were 0.7 eV too high on average, and Al₂O₃'s and HfO₂'s on silicon 0.9 to 2.3 eV too high. Nine of the alloy channels weren't compared, SiGe among them. The channel's gap, which the barrier for electrons subtracts, is unchecked, as are the density, the permittivity and the bonds.", "properties": {}}, "caveats": ["By our own rule, a cell is partly crystallised if its cations' strongest Bragg peak is over half a perfect crystal's. Glassy ones have 0.15 to 0.4 of it, and some lie between.", "The hybrid's gaps of these glasses can miss those of real films by about 2 eV either way. Silica's is 9.9 eV against a measured 8.9 (Afanas'ev and Stesmans, 2000)."], "quench_ps": 14.1, "partly_crystallised": false, "density_g_cm3": 2.885, "optical_permittivity_zz": 2.649, "gap_ev": {"r2scan": 4.004, "hse06": 5.085, "dielectric_dependent_pbe0": 7.085, "dielectric_dependent_pbe0_with_vibrations": 6.786}, "cations": {"Al": {"anions_around": 4.35, "median_bond_angstrom": 1.791}, "Mg": {"anions_around": 4.5, "median_bond_angstrom": 2.03}}, "largest_force_left_ev_angstrom": 0.046, "structure_from_learned_potential": {"lattice_angstrom": [[11.212, 0.0, 0.0], [0.0, 11.212, 0.0], [0.0, 0.0, 11.212]], "sites_fractional": [["O", 0.048, 0.1083, 0.0876], ["O", 0.8671, 0.4605, 0.2712], ["O", 0.589, 0.2035, 0.2074], ["O", 0.2543, 0.8553, 0.7307], ["O", 0.8487, 0.7448, 0.8193], ["O", 0.9537, 0.5373, 0.0372], ["O", 0.6812, 0.5926, 0.4316], ["Al", 0.1954, 0.916, 0.4001], ["Mg", 0.6667, 0.4954, 0.7311], ["Mg", 0.9733, 0.2491, 0.0169], ["O", 0.004, 0.7826, 0.0693], ["O", 0.8554, 0.89, 0.4287], ["O", 0.7133, 0.5523, 0.1575], ["O", 0.0581, 0.1751, 0.8727], ["Al", 0.4043, 0.3958, 0.679], ["O", 0.7635, 0.1022, 0.4832], ["Al", 0.479, 0.1226, 0.7335], ["Al", 0.8332, 0.0316, 0.3408], ["Mg", 0.1944, 0.3125, 0.8951], ["Mg", 0.5483, 0.7819, 0.9944], ["O", 0.1718, 0.9676, 0.2483], ["Al", 0.7329, 0.2178, 0.1475], ["Al", 0.106, 0.5152, 0.0284], ["Al", 0.0963, 0.0379, 0.9554], ["Al", 0.842, 0.4668, 0.1145], ["Mg", 0.0834, 0.8339, 0.6926], ["Al", 0.8128, 0.2499, 0.426], ["O", 0.4918, 0.4753, 0.5499], ["O", 0.8473, 0.5104, 0.6899], ["Al", 0.1652, 0.5346, 0.7437], ["Al", 0.1694, 0.2965, 0.6331], ["Al", 0.9408, 0.8182, 0.9269], ["O", 0.873, 0.2539, 0.7005], ["O", 0.9218, 0.3585, 0.4815], ["Mg", 0.5918, 0.1738, 0.526], ["Mg", 0.3716, 0.878, 0.6013], ["Al", 0.8821, 0.8462, 0.148], ["O", 0.8242, 0.8886, 0.0097], ["O", 0.2943, 0.5337, 0.6503], ["O", 0.337, 0.8677, 0.4293], ["Al", 0.0507, 0.077, 0.2464], ["O", 0.6952, 0.3478, 0.8328], ["Al", 0.9707, 0.4768, 0.3845], ["O", 0.6427, 0.8788, 0.8689], ["O", 0.6356, 0.1274, 0.6982], ["Al", 0.7083, 0.794, 0.7526], ["O", 0.4931, 0.2128, 0.8763], ["O", 0.2729, 0.3207, 0.7447], ["O", 0.1115, 0.3573, 0.0625], ["Al", 0.5647, 0.5016, 0.1472], ["Al", 0.2111, 0.2597, 0.1354], ["O", 0.0845, 0.1675, 0.642], ["Al", 0.2047, 0.3235, 0.3546], ["Al", 0.8063, 0.9637, 0.56], ["O", 0.089, 0.895, 0.5173], ["O", 0.4652, 0.7282, 0.5765], ["O", 0.8219, 0.3179, 0.0672], ["O", 0.2778, 0.2064, 0.006], ["Al", 0.9233, 0.387, 0.6389], ["O", 0.1307, 0.2174, 0.2656], ["O", 0.0274, 0.9291, 0.8577], ["Al", 0.9623, 0.1258, 0.7494], ["Al", 0.5851, 0.0416, 0.1624], ["O", 0.5647, 0.7785, 0.3741], ["O", 0.5745, 0.8769, 0.1343], ["O", 0.4481, 0.249, 0.6288], ["O", 0.7853, 0.7568, 0.2365], ["Al", 0.5996, 0.4543, 0.4366], ["Al", 0.9764, 0.7795, 0.4504], ["O", 0.8208, 0.1928, 0.2774], ["O", 0.203, 0.6126, 0.1183], ["O", 0.2187, 0.0654, 0.4709], ["O", 0.9234, 0.6283, 0.3987], ["O", 0.2245, 0.9538, 0.9922], ["Al", 0.4731, 0.2813, 0.2769], ["O", 0.4972, 0.4545, 0.7919], ["O", 0.6935, 0.0906, 0.0526], ["Al", 0.4034, 0.1239, 0.9677], ["O", 0.3759, 0.775, 0.9554], ["Al", 0.6534, 0.841, 0.2642], ["O", 0.5474, 0.3875, 0.0481], ["O", 0.6844, 0.9921, 0.2841], ["Al", 0.6201, 0.7244, 0.5357], ["O", 0.4296, 0.0395, 0.6029], ["O", 0.4034, 0.0194, 0.847], ["O", 0.4381, 0.0622, 0.1065], ["Mg", 0.316, 0.9539, 0.1472], ["O", 0.9257, 0.9714, 0.2234], ["Al", 0.3441, 0.6826, 0.0803], ["O", 0.1075, 0.7608, 0.3436], ["O", 0.9378, 0.752, 0.6003], ["Al", 0.0634, 0.0563, 0.5299], ["O", 0.8227, 0.0964, 0.8513], ["Al", 0.9186, 0.6484, 0.7106], ["O", 0.5364, 0.4304, 0.2921], ["O", 0.0751, 0.4208, 0.663], ["O", 0.9842, 0.0936, 0.3982], ["O", 0.3487, 0.6194, 0.3927], ["O", 0.3303, 0.785, 0.2043], ["O", 0.1231, 0.459, 0.3554], ["O", 0.6936, 0.8645, 0.6088], ["Al", 0.5525, 0.3556, 0.8997], ["Al", 0.3513, 0.1506, 0.5126], ["Al", 0.3893, 0.5968, 0.5438], ["Al", 0.7395, 0.2117, 0.7752], ["O", 0.6806, 0.3247, 0.4708], ["Al", 0.7372, 0.9939, 0.9371], ["O", 0.3208, 0.3231, 0.2384], ["O", 0.9322, 0.0118, 0.6409], ["Mg", 0.135, 0.8007, 0.1761], ["O", 0.4559, 0.1872, 0.4003], ["O", 0.1801, 0.4918, 0.8923], ["Mg", 0.1973, 0.6087, 0.3102], ["Al", 0.7875, 0.6066, 0.3056], ["Al", 0.3097, 0.8912, 0.8699], ["O", 0.0693, 0.6569, 0.7574], ["O", 0.6609, 0.6619, 0.6852], ["Al", 0.408, 0.7599, 0.3484], ["O", 0.2504, 0.2918, 0.4991], ["O", 0.4872, 0.6276, 0.0983]]}, "structure_after_r2scan": {"lattice_angstrom": [[11.336, -0.189, -0.002], [-0.189, 11.11, -0.14], [-0.002, -0.14, 11.165]], "sites_fractional": [["O", 0.0666, 0.113, 0.0897], ["O", 0.86, 0.4551, 0.2705], ["O", 0.5933, 0.2039, 0.2108], ["O", 0.258, 0.8477, 0.7278], ["O", 0.8483, 0.7457, 0.8164], ["O", 0.9545, 0.5284, 0.0386], ["O", 0.6783, 0.5937, 0.4286], ["Al", 0.1961, 0.9176, 0.4027], ["Mg", 0.6711, 0.4931, 0.7315], ["Mg", 0.9744, 0.2448, 0.0174], ["O", 0.0009, 0.7808, 0.0677], ["O", 0.8564, 0.8894, 0.429], ["O", 0.7114, 0.5457, 0.1544], ["O", 0.0593, 0.1747, 0.873], ["Al", 0.4043, 0.3993, 0.6793], ["O", 0.7649, 0.1043, 0.4847], ["Al", 0.4802, 0.123, 0.7322], ["Al", 0.8363, 0.0323, 0.3409], ["Mg", 0.2002, 0.3156, 0.8971], ["Mg", 0.5452, 0.7798, 0.9912], ["O", 0.1734, 0.969, 0.2503], ["Al", 0.7361, 0.2132, 0.1517], ["Al", 0.1051, 0.5124, 0.0311], ["Al", 0.1093, 0.0415, 0.9523], ["Al", 0.8389, 0.4613, 0.1129], ["Mg", 0.0885, 0.8338, 0.6921], ["Al", 0.8052, 0.2549, 0.4273], ["O", 0.4843, 0.476, 0.5466], ["O", 0.8481, 0.509, 0.6933], ["Al", 0.1665, 0.5433, 0.7496], ["Al", 0.1704, 0.3057, 0.6306], ["Al", 0.9452, 0.8194, 0.9242], ["O", 0.8743, 0.2576, 0.7065], ["O", 0.9177, 0.3625, 0.4825], ["Mg", 0.5885, 0.169, 0.5246], ["Mg", 0.3759, 0.8782, 0.6019], ["Al", 0.8804, 0.8452, 0.1445], ["O", 0.8299, 0.8913, 0.0056], ["O", 0.2948, 0.5413, 0.6563], ["O", 0.3349, 0.8689, 0.4313], ["Al", 0.0536, 0.0758, 0.2503], ["O", 0.695, 0.3508, 0.8387], ["Al", 0.9669, 0.4774, 0.3807], ["O", 0.6444, 0.8734, 0.8684], ["O", 0.6352, 0.132, 0.6986], ["Al", 0.7099, 0.7902, 0.7504], ["O", 0.488, 0.2134, 0.874], ["O", 0.2727, 0.3255, 0.744], ["O", 0.1152, 0.3548, 0.0619], ["Al", 0.5603, 0.5003, 0.1484], ["Al", 0.1996, 0.2455, 0.1328], ["O", 0.0813, 0.1769, 0.6409], ["Al", 0.2064, 0.3298, 0.353], ["Al", 0.806, 0.9671, 0.5593], ["O", 0.0889, 0.8986, 0.5198], ["O", 0.4679, 0.7307, 0.5754], ["O", 0.8233, 0.3094, 0.0658], ["O", 0.2732, 0.1964, 0.0006], ["Al", 0.9264, 0.3886, 0.6408], ["O", 0.1232, 0.2225, 0.2711], ["O", 0.0349, 0.9294, 0.8563], ["Al", 0.9617, 0.1307, 0.7498], ["Al", 0.5846, 0.0397, 0.1632], ["O", 0.5628, 0.7784, 0.3721], ["O", 0.571, 0.8756, 0.1335], ["O", 0.4458, 0.2506, 0.6298], ["O", 0.7808, 0.7562, 0.2314], ["Al", 0.5942, 0.4534, 0.4366], ["Al", 0.9761, 0.7813, 0.4498], ["O", 0.8235, 0.193, 0.2808], ["O", 0.1996, 0.6152, 0.1219], ["O", 0.2196, 0.07, 0.4756], ["O", 0.9211, 0.6308, 0.3902], ["O", 0.2281, 0.9484, 0.9912], ["Al", 0.4696, 0.2767, 0.2707], ["O", 0.5024, 0.4557, 0.7912], ["O", 0.6928, 0.0862, 0.0536], ["Al", 0.4026, 0.1213, 0.9667], ["O", 0.3741, 0.7677, 0.9549], ["Al", 0.6516, 0.8391, 0.2611], ["O", 0.5353, 0.3841, 0.0488], ["O", 0.6872, 0.9918, 0.2833], ["Al", 0.6199, 0.7228, 0.5333], ["O", 0.4348, 0.0411, 0.5969], ["O", 0.4069, 0.0126, 0.845], ["O", 0.4396, 0.0641, 0.1062], ["Mg", 0.3162, 0.9547, 0.1493], ["O", 0.9254, 0.9757, 0.2183], ["Al", 0.3439, 0.6799, 0.083], ["O", 0.1071, 0.7643, 0.3438], ["O", 0.9497, 0.7424, 0.5983], ["Al", 0.0637, 0.0594, 0.5314], ["O", 0.8222, 0.098, 0.8522], ["Al", 0.9224, 0.6478, 0.713], ["O", 0.5317, 0.4294, 0.2919], ["O", 0.0768, 0.428, 0.6637], ["O", 0.9866, 0.0895, 0.3997], ["O", 0.344, 0.6207, 0.3938], ["O", 0.3322, 0.787, 0.2059], ["O", 0.1189, 0.4615, 0.3558], ["O", 0.6974, 0.8626, 0.6085], ["Al", 0.5509, 0.357, 0.8994], ["Al", 0.3529, 0.1558, 0.5134], ["Al", 0.3868, 0.5981, 0.5443], ["Al", 0.7412, 0.2142, 0.7803], ["O", 0.6755, 0.327, 0.4732], ["Al", 0.7392, 0.9914, 0.9371], ["O", 0.3182, 0.3134, 0.2339], ["O", 0.9311, 0.0133, 0.642], ["Mg", 0.1332, 0.7975, 0.1734], ["O", 0.454, 0.1868, 0.397], ["O", 0.1821, 0.4958, 0.8958], ["Mg", 0.1936, 0.6132, 0.3128], ["Al", 0.7845, 0.6056, 0.3028], ["Al", 0.3118, 0.8829, 0.8694], ["O", 0.0684, 0.6615, 0.7702], ["O", 0.6598, 0.6571, 0.68], ["Al", 0.4072, 0.7619, 0.3499], ["O", 0.2536, 0.3021, 0.498], ["O", 0.4843, 0.6256, 0.1021]]}, "run_times": ["r²SCAN and HSE06 on the channel's crystal in our DFT code (8 atoms): 44 s on 16 vCPUs (Intel Xeon).", "melt and quench of the insulator on the channel with PET-MAD, 10 runs (260 atoms): 625 to 1,702 s each on 16 vCPUs (AMD EPYC, Intel Xeon).", "r²SCAN relaxation of the stack in our DFT code, 10 runs (260 atoms): 230 to 518 s each on 16 vCPUs (AMD EPYC, Intel Xeon).", "melt, quench and vibrations of the glass with PET-MAD, on its energy's gradient, 6 runs (120 atoms): 5,809 to 6,019 s each on 4 vCPUs (AMD EPYC).", "r²SCAN relaxation of the glass in our DFT code, 6 runs (120 atoms): 62 to 354 s each on 16 vCPUs (AMD EPYC, Intel Xeon).", "levels of the glass in our DFT code, once with HSE06 and twice with dielectric-dependent PBE0, 6 runs (120 atoms): 157 to 385 s each on 16 vCPUs (AMD EPYC, Intel Xeon)."]}